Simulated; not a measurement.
{"formula": "Cs2NaScF6", "space_group": "Fm-3m", "property": "point defect", "of": {"defect": "Sc on Na's site"}, "method": {"name": "DD-RSH-CAM supercell at one k-point, with the atoms held where r²SCAN left them after a search in PBEsol, and corrected for its size", "program": "VASP 6.6.1, with our DFT code for the band gap and the permittivities, and pydefect 0.10.1 for the correction"}, "notes": ["The remaining notes are on the crystal's structure and ground state.", "The gap of a halide in r²SCAN is typically 25 to 35% too narrow, by our tests."], "caution": "Some of these results are doubtful; see the notes after them.", "values": {"stable_charges": null, "transition_levels": null}, "structure": {"cell": {"a": 8.823}, "sites": [["Cs", "8c", 0.25, 0.25, 0.25], ["Na", "4a", 0, 0, 0], ["Sc", "4b", 0.5, 0.5, 0.5], ["F", "24e", 0.2697, 0, 0]], "relaxed_in": "r²SCAN", "starting_structure": "a calculated one from the Materials Project"}, "ground_state": {"method": "r²SCAN", "program": "our DFT code", "energy_above_hull_meV_per_atom": 0, "magnetic_order": "none"}, "notes_on_the_results": {"notes": ["Charges from +2 to −2 were calculated, in a supercell of 60 atoms whose images lie 10.8 Å apart. There, at one mean-value k-point, away from Γ, VASP relaxed 21 defect structures with PBEsol, and then, with r²SCAN, the best at each charge that the defect held. A relaxation stops, often at its first step in the second functional, once it is predicted to gain under 4 meV more in the first or 8 meV in the second, and that gain is counted. One that runs out of steps may have up to 50 meV left. The size correction (after Kumagai and Oba) uses a static permittivity of 7.0.", "VASP then ran DD-RSH-CAM on five of the defect's structures and on the perfect cell, with the atoms held. Those are the states that were stable in r²SCAN or might become so, with any other spin that lay lowest in PBEsol but that neither of the two could hold, and the hybrid hasn't tested any other charge. The valence-band top is the perfect cell's highest level, moved by r²SCAN's step from its k-point to the true top, and the gap of 13.3 eV is DD-RSH-CAM's by our DFT code. DD-RSH-CAM's share of exact exchange falls from 100% at short range to 44% at long range, which is the inverse of the crystal's electronic permittivity, and is half way between at 0.3 Å.", "Its levels in DD-RSH-CAM aren't settled, since not every run finished soundly.", "Counting from the valence-band top, the study from r²SCAN's energies, in HSE06's gap of 9.4 eV, has (+2/+1) at 7.05 eV; (+1/0) at 8.22 eV; (0/−1) at 8.66 eV. That puts (+2/+1) 2.40 eV, (+1/0) 1.22 eV and (0/−1) 0.78 eV below HSE06's conduction-band bottom.", "These further numbers aren't settled. By DD-RSH-CAM's own states, at +2, +1, 0 and −1, (+2/+1) lies 3.58 eV below the conduction-band bottom, (+1/0) lies 0.93 eV below the conduction-band bottom and (0/−1) lies 0.93 eV below the conduction-band bottom."], "on_the_method": {"known_error": "This sort of defect wasn't checked systematically, but donors' levels deeper than 0.1 eV were 0.4 eV from measured ones on average, and anion vacancies' 0.2 eV."}}, "run_times": {"this_property": ["Our DFT code, r²SCAN DFPT permittivity and Born charges with their ground state (10 atoms, 4×4×4 k-mesh, further k-points of its own for the field's response): 14 s on 4 vCPUs (AMD EPYC).", "Our DFT code, RPA@r²SCAN dielectric matrix at one q-point with its ground state (10 atoms, 4 k-points, 716 empty bands, 150 eV screening cutoff): 5 s on 16 vCPUs (AMD EPYC).", "Our DFT code, DD-RSH-CAM single point (10 atoms, 3×3×3 k-mesh): 19 s on 16 vCPUs (Intel Xeon).", "Our DFT code, DD-RSH-CAM's screened stand-in single point with band energies (10 atoms, 3×3×3 k-mesh, bands at 3 k-points): 15 s on 16 vCPUs (AMD EPYC).", "Our DFT code, r²SCAN single point (10 atoms, 4×4×4 k-mesh): 4 s on 4 vCPUs (AMD EPYC).", "Our DFT code, HSE06 single point with band energies (10 atoms, 3×3×3 k-mesh, bands at 3 k-points): 15 s on 16 vCPUs (AMD EPYC).", "Our DFT code, r²SCAN single point with band energies (10 atoms, 5×5×5 k-mesh, bands at 4 k-points): 4 s on 4 vCPUs (AMD EPYC).", "Our DFT code, r²SCAN DFPT Γ-point phonons, permittivity and Born charges with their ground state (10 atoms, 4×4×4 k-mesh, further k-points of its own for the field's response): 33 s on 4 vCPUs (AMD EPYC).", "pydefect, finite-size charge corrections, 23 runs: 2 to 3 s each on 4 vCPUs, summing to 49 s.", "Its runs, timed or not, include those on the perfect crystal, and the semilocal search for the defect's structures."]}}